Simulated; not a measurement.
{"formula": "Sr2NiReO6", "space_group": "I4/m", "property": "magnetocrystalline anisotropy and orbital moments", "method": {"name": "r²SCAN with spin–orbit coupling, by second variation with a local stand-in for r²SCAN's exchange–correlation kernel in the spins' response", "program": "dft", "known_error": "On 20 ferromagnetic metals in our tests, given their measured structures and orders, it had the measured easy direction for 15 and the anisotropy constant within a factor of two for 10, but another order can reverse its sign."}, "notes": ["These values belong to the calculated collinear order, which may well not be the real one, and another order would have others.", "The finest k-mesh has 2,744 points, with 77 empty bands and a smearing of 0.1 eV.", "An element's sites are numbered as they come in the structure.", "The remaining notes are on the crystal's structure and ground state.", "The magnetic orders were compared without spin–orbit coupling, which is strong on Re, and can change which is lowest.", "r²SCAN+U can choose the wrong magnetic order, or give one to a crystal that really has none."], "caution": "The crystal's structure or ground state is in some doubt; see the notes after the results.", "values": {"anisotropy_constant_MJ_per_m3": null}, "structure": {"cell": {"a": 5.515, "c": 8.012}, "sites": [["Sr", "4d", 0, 0.5, 0.25], ["Ni", "2a", 0, 0, 0], ["Re", "2b", 0, 0, 0.5], ["O", "4e", 0, 0, 0.2577], ["O", "8h", 0.2228, 0.2953, 0]], "relaxed_in": "r²SCAN+U (U = 2.4 eV on Ni)", "starting_structure": "a measured one from the Crystallography Open Database"}, "ground_state": {"method": "r²SCAN+U", "program": "dft", "energy_above_hull_meV_per_atom": 8, "magnetic_order": "ferromagnetic", "kind_of_order_is_decided_in_this_method": false}, "notes_on_the_results": {"notes": ["None of the figures below is given as a value, since it is an oxide or a halide that comes out as a metal, which is often false and then spoils the anisotropy.", "Spin–orbit coupling is added to the collinear state by second variation. In r²SCAN the spin moments within atomic spheres are Ni 1.69, Re 0.47, O1 0.08, O2 0.06 μB. This calculation leaves out the U, so its moments and gap differ from the ground state's. The net spin moment gives μ₀M = 0.29 T. The magnetic atoms are taken to be those of Ni and Re.", "The easy axis comes out as c. Spins at right angles to it, along a, cost 7.92 meV per magnetic atom more, so K = 20.84 MJ/m³, to within about 2.23 from the k-points and their smearing.", "Orbital moments within atomic spheres, in second variation, with the spins along c and then along a, and positive where parallel to the atom's spin: Ni 0.085 and 0.084; Re −0.299 and −0.229; O1 −0.033 and 0.003; O2 −0.002 and −0.008 μB.", "The remaining notes are on the crystal's structure and ground state.", "The lowest calculated mixture of competing phases rests on the fitted energy of Ni, with which that metal's compounds are usually off by 0.1 eV for each of its atoms, and seldom by over 0.3. Alloys and other metal-rich compounds of Ni are left out in r²SCAN+U, and one of them might lower the mixture.", "The magnetic order is undecided, since the lowest states are too close to rank with confidence.", "The Re ions lie on a symmetry axis and, by a rough count from the net moment, may have their d level partly filled. Uniform strains that split it led to no clearly lower state, but no run started from a Jahn–Teller distortion that alternates from ion to ion. So r²SCAN+U could have missed a gap that needs such a distortion, or an order of the orbitals or charges.", "The crystal comes out as a metal with its U, which suits insulators: a U favours moments, and an order of charges or orbitals that would open a gap can be missed."]}, "run_times": {"this_property": ["r²SCAN single point with force-theorem magnetic anisotropy, 2 runs (10 atoms, 7×7×7 k-mesh, spin-polarised): 27 s and 90 s (14×14×14 k-mesh for the non-self-consistent bands) on 16 vCPUs (AMD EPYC).", "pymatgen, Ewald sums of magnetic dipoles: 1 s on 4 vCPUs (Intel Xeon).", "Together these used 31 vCPU-minutes."]}}